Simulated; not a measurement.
{"formula": "Cu2Br13", "space_group": "P-1", "property": "Bader charges", "method": {"name": "r²SCAN+rVV10, with Bader's analysis of the density", "program": "our DFT code", "known_error": "In our tests on over 100 crystals, our DFT code's and VASP's mean charges of an element differed by 0.01 e in the median, and by about 0.3 e at most, in perchlorates, where our DFT code's match a calculation with all the electrons."}, "notes": ["Sites are numbered by element in the order of the structure's list, and are given only where an element's atoms differ by 0.05 e or more.", "A Bader charge is not an oxidation state: in a salt it's usually smaller, and in an alloy it also counts how the atoms share the space.", "Our own script averages the atoms' charges, and gives any maximum of the density on a bond between two like atoms of a non-metal or metalloid to those atoms.", "The remaining notes are on the crystal's structure and ground state.", "r²SCAN+rVV10 can choose the wrong magnetic order, or give one to a crystal that really has none."], "caution": "The crystal's structure or ground state is in some doubt; see the notes after the results.", "structure": {"cell": {"a": 8.097, "b": 7.576, "c": 7.872, "alpha": 100.2, "beta": 94.54, "gamma": 103.5}, "sites": [["Cu", "2i", 0.3237, 0.951, 0.3566], ["Br", "1a", 0, 0, 0], ["Br", "2i", 0.113, 0.113, 0.3229], ["Br", "2i", 0.1109, 0.4567, 0.7198], ["Br", "2i", 0.1933, 0.6256, 0.2483], ["Br", "2i", 0.4465, 0.5656, 0.6921], ["Br", "2i", 0.3877, 0.0375, 0.6853], ["Br", "2i", 0.5349, 0.7501, -0.0147]], "relaxed_in": "r²SCAN+rVV10", "starting_structure": "a calculated one from the Alexandria database"}, "values": {"mean_charges_e": {"Cu": 0.71, "Br": -0.11}, "charges_of_unlike_sites_e": {"Br1": 0.03, "Br2": -0.25, "Br3": 0.03, "Br4": -0.15, "Br5": -0.04, "Br6": -0.34, "Br7": 0.02}, "mean_basin_volumes_Å3": {"Cu": 14.5, "Br": 32.9}}, "ground_state": {"method": "r²SCAN+rVV10", "program": "our DFT code", "energy_above_hull_meV_per_atom": 71, "magnetic_order": "antiferromagnetic", "kind_of_order_is_decided_in_this_method": false}, "notes_on_the_results": {"notes": ["The remaining notes are on the crystal's structure and ground state.", "The crystal's relaxation moved far from the starting structure.", "The magnetic order is undecided, since the lowest states are too close to rank with confidence.", "In r²SCAN+rVV10, a gap as narrow as this crystal's is often half the real one, or less."]}, "run_times": {"this_property": ["Our DFT code, r²SCAN+rVV10 single point with Bader charges (30 atoms, 120 k-points, spin-polarised): 6.5 min on 16 vCPUs (Intel Xeon)."]}}